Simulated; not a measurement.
{"formula": "TiRuRhSn", "space_group": "F-43m", "property": "orbital make-up of the electronic states", "method": {"name": "r²SCAN, with Löwdin's projections of the states", "program": "our DFT code", "known_error": "In our tests on 61 crystals, our DFT code and VASP agreed within 0.05 eV on a centre and 1 point on a share nine times in ten, but another choice of orbitals often changes a share by 10 to 60% of itself, and typically moves a centre by 0.1 eV, or by 0.3 for an early metal's d and 0.7 for a metal's p."}, "notes": ["Our DFT code projects the states on free atoms' orbitals, made orthogonal by Löwdin's method, and our own script averages over energy, so counts and shares are approximate.", "A shell's centre is the mean energy of the middle 80% of its filled states, over all its element's atoms, and its marks are the means around their 10% and 90% points. Its count includes its share of the bonds, so a formally empty shell has one too.", "Energies are from the Fermi level, and states are counted down to −12 eV, or −17 for Ti 3d, Sn 5s and Sn 5p. A shell may have gaps between its marks, so its centre is a mean and needn't be a level. Weight in a distant band can pull a mark far out, and the centre too.", "Densities of states are of both spins, and are converged to about 5%, except beside narrow peaks and in dips. Those at the Fermi level are averaged over about 0.1 eV, so beside a steep edge they take in its tail.", "The rest of the states lies in shells that aren't named, such as most elements' outer s, or in no orbital, as between the atoms. Most metals' empty p shells aren't projected on, so their neighbours' counts and shares take in part of that weight.", "These states are calculated without spin–orbit coupling, which would split Sn 5p.", "The remaining notes are on the crystal's structure and ground state.", "The magnetic orders were compared without spin–orbit coupling, which is strong on Ru and Rh, and can change which is lowest.", "r²SCAN can give a metal moments that are too large, or that the real one lacks, and can choose the wrong order."], "caution": "The crystal's structure or ground state is in some doubt; see the notes after the results.", "values": {"filled_shells": {"Ti 3d": {"electrons_per_atom": 2.7, "centre_eV": -2.93, "lower_mark_eV": -5.4, "upper_mark_eV": -0.9}, "Ru 4d": {"electrons_per_atom": 7.6, "centre_eV": -2.87, "lower_mark_eV": -5.1, "upper_mark_eV": -1.5}, "Rh 4d": {"electrons_per_atom": 8.4, "centre_eV": -3.48, "lower_mark_eV": -5.3, "upper_mark_eV": -1.7}, "Sn 5s": {"electrons_per_atom": 1.3, "centre_eV": -9.26, "lower_mark_eV": -10.2, "upper_mark_eV": -4.7}, "Sn 5p": {"electrons_per_atom": 2.8, "centre_eV": -4.6, "lower_mark_eV": -6.3, "upper_mark_eV": -1.8}}, "states_at_the_fermi_level_per_eV_per_atom": 0.47, "mean_states_per_eV_per_atom_in_ranges_from_the_fermi_level": {"−1.5 to 0 eV": 0.29, "−0.3 to 0 eV": 0.53, "0 to 0.3 eV": 0.64, "0 to 1.5 eV": 1.27}, "shares_at_the_fermi_level_percent": {"Ti 3d": 31, "Ru 4d": 25, "Rh 4d": 24, "Sn 5p": 13, "Sn 5s": 1, "the rest": 6}, "states_at_the_fermi_level_per_eV_per_atom_of_its_element": {"Ti 3d": 0.58, "Ru 4d": 0.48, "Rh 4d": 0.45, "Sn 5s": 0.022, "Sn 5p": 0.24}}, "structure": {"cell": {"a": 6.289}, "sites": [["Ti", "4a", 0, 0, 0], ["Ru", "4c", 0.25, 0.25, 0.25], ["Rh", "4d", 0.75, 0.75, 0.75], ["Sn", "4b", 0.5, 0.5, 0.5]], "relaxed_in": "r²SCAN", "starting_structure": "a calculated one from the Alexandria database"}, "ground_state": {"method": "r²SCAN", "program": "our DFT code", "energy_above_hull_meV_per_atom": 76, "magnetic_order": "ferromagnetic", "kind_of_order_is_decided_in_this_method": false}, "notes_on_the_results": {"notes": ["Within 1.5 eV of the Fermi level the density of states, per eV and atom and averaged over about 0.1 eV, is highest (1.73) at +1.30 eV. Within 1.5 eV of the Fermi level it is lowest (0.078) at −0.85 eV.", "The remaining notes are on the crystal's structure and ground state.", "The search of magnetic orders also led to another form, with space group I-4m2 and 15.45 Å³ per atom, which is 30 meV per atom lower, and which the energy above the hull doesn't count."]}, "run_times": {"this_property": ["Our DFT code, r²SCAN single point with density of states (4 atoms, 10×10×10 k-mesh, 18×18×18 k-mesh for the density of states, spin-polarised): 53 s on 4 vCPUs (AMD EPYC)."]}}